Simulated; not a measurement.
{"material": "amorphous SiO₂/largely crystalline HfO₂ with an oxide layer of 50% Al and 50% Ho, at 10.9×10¹⁴ cations/cm²", "family": "thinner and thicker dipole layers between amorphous silica and largely crystalline hafnia", "design": {"dopant": "Al", "codopant": "Ho", "share": 50, "cations": 12}, "added_cations_1e14_per_cm2": {"Al": 5.44, "Ho": 5.44}, "method": "Learned potentials made this structure. NEP89 quenched the two films, and PET-MAD relaxed them, and then, with every mass set to 25 u, melted the middle of the stack at 5000 K, held it at 3200 K for 4.5 ps, cooled it to 1400 K in 9 ps and then to 100 K, and relaxed it. r²SCAN in our DFT code at 500 eV (PAW, Γ point, dipole correction) then relaxed it for up to 12 steps, towards 0.12 eV/Å. Atoms tagged 0 stayed where the potentials put them, and those tagged 2 moved as one body. The undoped stacks' and crystalline oxides' values were calculated beforehand in our DFT code, with the same PAW files. A threshold shift is the vacuum step of a blank, which is the same stack with a layer of HfO₂, less this stack's. The learned potential is poor for open 4f shells, so it melted Y in place of Ho, and only the DFT relaxation tells the two apart. There Ho is trivalent, with its 4f electrons held in the core, so their levels are left out of the gap. The blank's layer has as many cations as this one. What HSE06 adds to the blank is taken from a blank with eight. No cell was tested for whether bonds still join the silica to the hafnia.", "check_against_measurements": "At this dose the method failed its check. With La, Al and Y, mean shifts from the blank were 0.37 V off, where predicting no shift gives 0.29, though the three came out in the measured order. From the stack with no layer, which wasn't the check's zero, they were 0.20 V off. The measured values were interpolated or scaled from other doses, and the other elements and quantities are unchecked at this one. Measured with Al alone, in other stacks: +40 mV for each 10¹⁴/cm² (Suarez-Segovia et al., IEEE Electron Device Letters), and +0.12 V for 0.56 nm of its oxide (Zheng et al., IEEE Transactions on Electron Devices, 2022). No measured shift was compared for Ho.", "limits": "There is no silicon channel, gate metal or fixed charge, and the layer was put at the interface by hand. The potentials have no explicit long-range electrostatics. PET-MAD's energies favour large dipoles more than r²SCAN's do, so it probably exaggerates differences between layers. The slab's free faces can set its gap. The melt's height is fixed by an assumed volume for each oxide, which the added thickness mostly repeats.", "note": "This is one small glass. Its step scatters from glass to glass by 0.6 to 1.2 V, depending on the layer, so only the mean of many is a prediction. A state's shares are as our DFT code divides it among the atoms, and another division would give other shares.", "caution": "Some of these results are doubtful; see the notes after them.", "zero_of_the_shifts": "The blank only adds HfO₂ to HfO₂, which should shift nothing, yet its vacuum step lies 0.41 ± 0.05 V from that of the stack with no layer, for an unknown cause. So the zero of these shifts is unsure by about that much, and those from the blank were mostly more negative than the measured ones. This layer's mean shift is negative from the blank and positive from the stack with no layer, so the calculation doesn't show which way it moves a threshold.", "threshold_shift_of_all_cells_V": {"mean": -0.282, "standard_error": 0.087, "cells": 128, "mean_from_the_stack_with_no_layer": 0.128}, "r2SCAN": {"vacuum_step_hafnia_less_silica_eV": -0.505, "slab_gap_eV": 4.237, "highest_filled_state_shares": {"Si": 0.01, "O": 0.94, "Hf": 0.04, "Ho": 0.0, "Al": 0.01}, "lowest_empty_state_shares": {"Si": 0.01, "O": 0.5, "Hf": 0.44, "Ho": 0.03, "Al": 0.02}, "threshold_shift_V": -1.293, "largest_force_left_eV_per_angstrom": 0.105, "dopants": {"Al": {"effective_coordination_number": 4.12, "oxygen_bond_angstrom": 1.788, "share_of_its_oxygens_on_Si": 0.35, "share_of_its_oxygens_on_Hf": 0.65}, "Ho": {"effective_coordination_number": 5.12, "oxygen_bond_angstrom": 2.241, "share_of_its_oxygens_on_Si": 0.59, "share_of_its_oxygens_on_Hf": 0.45}}, "Si_O_Si_bridges": 38, "oxygens_on_one_Si": 20, "O_O_bonds": 0}, "structure_from_the_learned_potentials": {"cell_angstrom": [10.5, 10.5, 31.0], "elements": "Si O Si O O O O Si Si Si O Si Si O O O O O Si O O O Si Si O O Si O O Si Si O Si O O O O O Si O O Si O O O O O Si Si O O O O Si Si O O O O O O Si Si O O O O Si O Si O O O Hf Hf O Hf Hf O Hf Hf O O O O O O O O O Hf Hf Hf O O O O O O O Hf Hf Hf Hf O O O O Hf O O O Hf O O Hf O O O O O Hf O O O O O Hf O O O O Hf O Hf Hf Hf Hf O O O O O Hf O O O Ho Al O Al Al O O O Ho O Ho O O O O O Al Al O Al O Ho O O Ho O Ho", "tags": "111110010000110110011101010101100001001110000101001011000001110010111011222111211211211111222111121211121212111112122212112122121112111112111221111111111111111111111111111111", "positions_angstrom": [[6.457, 6.907, 10.065], [5.072, 9.961, 11.582], [1.116, 3.554, 10.939], [0.07, 0.381, 12.739], [7.187, 0.417, 10.155], [4.228, 0.771, 6.426], [3.615, 0.023, 8.78], [0.413, 6.637, 10.548], [8.544, 1.323, 6.541], [1.654, 8.799, 7.046], [7.317, 7.693, 6.523], [6.32, 3.353, 6.578], [4.387, 7.506, 14.682], [9.699, 7.022, 11.629], [10.498, 6.438, 8.967], [6.571, 5.962, 11.364], [1.586, 7.67, 10.823], [3.289, 8.769, 6.877], [4.272, 9.977, 7.395], [6.94, 8.359, 10.555], [9.728, 8.918, 19.472], [7.473, 9.998, 12.586], [1.027, 1.058, 6.257], [5.797, 3.102, 9.64], [3.034, 5.487, 8.442], [4.759, 2.148, 10.375], [7.544, 6.204, 7.165], [0.743, 5.121, 11.181], [8.376, 9.32, 8.406], [2.251, 9.574, 14.597], [7.022, 4.513, 11.992], [3.107, 3.1, 7.552], [0.102, 6.146, 7.387], [7.594, 2.522, 5.993], [7.888, 10.376, 6.126], [8.542, 4.797, 12.55], [9.104, 5.886, 6.858], [1.35, 9.315, 8.587], [0.219, 0.9, 11.273], [9.804, 0.032, 10.265], [2.271, 3.152, 12.028], [2.081, 4.222, 8.087], [1.308, 1.248, 7.862], [0.946, 4.78, 7.08], [2.177, 1.953, 5.479], [0.863, 8.832, 14.402], [8.712, 1.345, 8.186], [6.633, 9.809, 11.198], [7.343, 9.203, 7.126], [6.665, 4.953, 6.585], [6.087, 4.136, 13.259], [1.139, 9.95, 5.999], [7.012, 3.442, 10.742], [4.023, 5.65, 9.722], [8.544, 0.18, 9.31], [5.803, 9.532, 7.517], [6.145, 2.661, 8.056], [0.892, 7.412, 6.737], [7.179, 6.339, 8.744], [2.141, 4.523, 15.375], [1.504, 3.513, 9.396], [9.467, 6.057, 12.954], [2.012, 0.276, 8.974], [4.918, 3.121, 5.741], [3.426, 5.684, 11.199], [10.025, 1.533, 5.897], [1.774, 0.671, 10.555], [8.451, 3.796, 16.265], [5.161, 4.58, 9.426], [3.613, 2.255, 6.252], [4.833, 7.129, 9.728], [9.078, 3.412, 17.726], [2.001, 9.602, 23.672], [9.007, 7.931, 24.803], [0.268, 5.494, 23.194], [0.1, 8.817, 21.727], [9.065, 2.547, 22.377], [7.079, 9.511, 17.03], [9.016, 4.505, 23.7], [2.989, 3.608, 17.139], [3.607, 0.791, 20.037], [7.257, 6.686, 24.931], [2.234, 9.701, 20.582], [7.074, 1.096, 22.423], [5.505, 1.539, 24.377], [1.861, 1.865, 20.535], [9.374, 3.455, 20.308], [7.723, 5.308, 16.299], [2.425, 0.267, 15.687], [6.547, 4.194, 18.597], [3.748, 0.203, 24.21], [7.249, 0.203, 24.221], [5.504, 7.939, 24.796], [5.544, 1.736, 20.426], [3.774, 3.664, 22.079], [8.904, 0.961, 20.774], [0.281, 6.267, 21.303], [3.759, 9.125, 25.513], [3.41, 7.06, 13.456], [9.007, 1.535, 24.393], [0.276, 0.056, 20.586], [6.123, 10.367, 14.143], [10.468, 7.788, 17.984], [3.767, 5.498, 23.193], [3.447, 6.389, 20.923], [2.006, 1.539, 24.375], [7.414, 8.816, 21.126], [1.996, 7.032, 22.996], [5.652, 7.795, 20.946], [3.776, 1.103, 22.326], [9.669, 3.89, 15.238], [1.606, 7.153, 19.122], [2.047, 2.585, 22.573], [5.518, 4.512, 23.69], [9.041, 6.343, 19.229], [0.246, 0.201, 24.22], [5.498, 7.031, 22.99], [3.757, 6.684, 24.933], [7.405, 6.141, 21.277], [0.253, 9.121, 25.521], [5.055, 9.652, 20.434], [6.997, 0.254, 20.535], [7.246, 9.124, 25.521], [1.636, 4.306, 18.866], [2.016, 4.509, 23.691], [0.258, 6.68, 24.94], [7.248, 3.626, 21.916], [7.272, 5.495, 23.192], [0.307, 3.546, 22.318], [1.434, 2.3, 17.147], [2.995, 9.916, 13.173], [5.506, 9.604, 23.661], [7.967, 4.76, 19.83], [10.392, 6.318, 16.393], [0.247, 2.86, 18.834], [9.102, 7.558, 20.954], [5.482, 2.582, 22.536], [2.003, 7.934, 24.801], [4.725, 3.332, 16.058], [7.118, 0.38, 18.464], [0.314, 1.064, 22.407], [9.01, 7.028, 22.995], [9.001, 9.598, 23.675], [1.756, 7.802, 21.121], [3.361, 8.554, 15.514], [3.738, 5.34, 18.017], [10.415, 2.486, 11.118], [5.918, 2.275, 17.818], [1.543, 0.412, 17.325], [0.731, 9.309, 17.157], [5.816, 3.1, 14.668], [8.735, 6.656, 15.836], [5.276, 1.648, 13.707], [7.829, 10.088, 15.19], [7.242, 2.792, 15.772], [3.761, 1.346, 12.019], [3.888, 2.321, 18.485], [9.434, 9.356, 13.731], [8.778, 7.051, 14.09], [3.171, 10.378, 18.139], [5.466, 0.222, 16.139], [5.408, 8.482, 17.21], [8.431, 8.006, 16.906], [0.478, 5.013, 15.357], [4.085, 9.702, 16.79], [0.397, 5.64, 13.659], [2.654, 5.71, 19.334], [5.963, 6.944, 19.322], [5.703, 6.034, 17.428], [0.341, 0.837, 18.715], [4.94, 6.25, 15.419], [2.528, 5.092, 13.162], [5.504, 8.511, 14.077], [3.483, 8.168, 11.616]]}, "structure_after_r2SCAN": {"cell_angstrom": [10.5, 10.5, 31.0], "elements": "Si O Si O O O O Si Si Si O Si Si O O O O O Si O O O Si Si O O Si O O Si Si O Si O O O O O Si O O Si O O O O O Si Si O O O O Si Si O O O O O O Si Si O O O O Si O Si O O O Hf Hf O Hf Hf O Hf Hf O O O O O O O O O Hf Hf Hf O O O O O O O Hf Hf Hf Hf O O O O Hf O O O Hf O O Hf O O O O O Hf O O O O O Hf O O O O Hf O Hf Hf Hf Hf O O O O O Hf O O O Ho Al O Al Al O O O Ho O Ho O O O O O Al Al O Al O Ho O O Ho O Ho", "tags": "111110010000110110011101010101100001001110000101001011000001110010111011222111211211211111222111121211121212111112122212112122121112111112111221111111111111111111111111111111", "positions_angstrom": [[6.439, 6.873, 10.062], [5.081, 9.953, 11.578], [1.136, 3.547, 10.93], [-0.012, 0.323, 12.736], [7.175, 0.409, 10.132], [4.228, 0.771, 6.426], [3.615, 0.023, 8.78], [0.456, 6.628, 10.516], [8.544, 1.323, 6.541], [1.654, 8.799, 7.046], [7.317, 7.693, 6.523], [6.32, 3.353, 6.578], [4.151, 7.408, 14.495], [9.738, 7.008, 11.573], [10.498, 6.438, 8.967], [6.55, 5.913, 11.349], [1.632, 7.666, 10.692], [3.289, 8.769, 6.877], [4.272, 9.977, 7.395], [6.923, 8.331, 10.519], [9.386, 8.574, 19.162], [7.45, 9.923, 12.548], [1.027, 1.058, 6.257], [5.774, 3.079, 9.619], [3.034, 5.487, 8.442], [4.727, 2.129, 10.337], [7.544, 6.204, 7.165], [0.786, 5.118, 11.134], [8.376, 9.32, 8.406], [2.038, 9.465, 14.31], [7.03, 4.448, 11.929], [3.107, 3.1, 7.552], [0.102, 6.146, 7.387], [7.594, 2.522, 5.993], [7.888, 10.376, 6.126], [8.569, 4.72, 12.396], [9.104, 5.886, 6.858], [1.35, 9.315, 8.587], [0.2, 0.885, 11.293], [9.802, 0.035, 10.255], [2.296, 3.139, 12.008], [2.081, 4.222, 8.087], [1.308, 1.248, 7.862], [0.946, 4.78, 7.08], [2.177, 1.953, 5.479], [0.787, 8.536, 14.002], [8.712, 1.345, 8.186], [6.629, 9.781, 11.153], [7.343, 9.203, 7.126], [6.665, 4.953, 6.585], [6.13, 4.006, 13.198], [1.139, 9.95, 5.999], [7.015, 3.394, 10.673], [4.022, 5.613, 9.724], [8.544, 0.18, 9.31], [5.803, 9.532, 7.517], [6.145, 2.661, 8.056], [0.892, 7.412, 6.737], [7.179, 6.339, 8.744], [1.983, 4.215, 15.237], [1.506, 3.482, 9.381], [9.48, 5.978, 12.832], [2.012, 0.276, 8.974], [4.918, 3.121, 5.741], [3.454, 5.606, 11.202], [10.025, 1.533, 5.897], [1.755, 0.666, 10.553], [8.294, 3.514, 16.088], [5.165, 4.564, 9.39], [3.613, 2.255, 6.252], [4.82, 7.1, 9.717], [8.893, 3.299, 17.593], [1.726, 9.194, 23.349], [8.732, 7.522, 24.479], [-0.008, 5.086, 22.871], [-0.216, 8.432, 21.402], [8.783, 2.162, 22.101], [6.918, 9.177, 16.836], [8.741, 4.096, 23.376], [2.807, 3.317, 16.965], [3.315, 0.425, 19.759], [6.982, 6.277, 24.607], [1.902, 9.4, 20.291], [6.75, 0.661, 22.121], [5.23, 1.13, 24.054], [1.567, 1.605, 20.182], [9.136, 3.045, 20.072], [7.515, 5.003, 15.976], [1.889, 0.194, 15.321], [6.304, 3.866, 18.288], [3.473, -0.205, 23.886], [6.974, -0.206, 23.898], [5.229, 7.531, 24.473], [5.262, 1.33, 20.127], [3.498, 3.279, 21.751], [8.58, 0.567, 20.516], [0.029, 5.893, 20.985], [3.484, 8.717, 25.189], [3.131, 7.098, 13.273], [8.732, 1.126, 24.069], [-0.098, -0.335, 20.254], [5.959, 10.194, 14.002], [10.244, 7.484, 17.706], [3.492, 5.089, 22.869], [3.273, 6.131, 20.6], [1.731, 1.13, 24.051], [7.086, 8.384, 20.832], [1.721, 6.623, 22.672], [5.31, 7.36, 20.579], [3.462, 0.701, 21.991], [9.515, 3.532, 15.059], [1.384, 6.889, 18.85], [1.764, 2.199, 22.279], [5.242, 4.103, 23.366], [8.849, 6.008, 18.89], [-0.029, -0.208, 23.896], [5.222, 6.622, 22.667], [3.482, 6.275, 24.61], [7.184, 5.673, 20.914], [-0.022, 8.712, 25.198], [4.726, 9.234, 20.07], [6.692, -0.177, 20.282], [6.971, 8.715, 25.198], [1.498, 4.036, 18.663], [1.741, 4.1, 23.368], [-0.018, 6.271, 24.616], [6.967, 3.172, 21.683], [6.997, 5.087, 22.869], [0.031, 3.148, 22.046], [1.204, 2.062, 16.984], [2.926, 9.866, 12.981], [5.231, 9.195, 23.337], [7.837, 4.37, 19.403], [10.186, 5.968, 16.203], [0.157, 2.537, 18.713], [8.79, 7.154, 20.641], [5.21, 2.189, 22.234], [1.728, 7.526, 24.478], [4.629, 3.195, 15.913], [6.903, 0.042, 18.243], [0.062, 0.661, 22.08], [8.735, 6.619, 22.671], [8.726, 9.19, 23.352], [1.466, 7.49, 20.863], [3.168, 8.516, 15.305], [3.534, 5.095, 17.745], [10.434, 2.48, 11.145], [5.715, 1.923, 17.614], [1.217, 0.139, 17.004], [0.391, 9.024, 16.798], [5.748, 2.94, 14.552], [8.559, 6.356, 15.605], [5.174, 1.519, 13.614], [7.646, 9.869, 15.089], [7.112, 2.46, 15.652], [3.7, 1.313, 11.952], [3.678, 1.953, 18.205], [9.347, 9.261, 13.698], [8.7, 6.927, 13.936], [2.853, 10.052, 17.82], [5.255, -0.034, 15.998], [5.238, 8.115, 16.884], [8.224, 7.67, 16.68], [0.314, 4.657, 15.187], [3.969, 9.373, 16.671], [0.343, 5.446, 13.574], [2.463, 5.473, 19.051], [5.76, 6.603, 18.944], [5.469, 5.65, 17.073], [0.037, 0.51, 18.413], [4.492, 5.998, 15.104], [2.566, 5.034, 13.211], [5.356, 8.309, 13.895], [3.476, 8.156, 11.503]]}, "notes_on_the_results": {"known_limit": "Where our DFT code holds a lanthanide's 4f shell in the core, it uses pslibrary's PAW files with an added f projector. That projector was set by agreement with VASP, so a repeat in VASP isn't wholly independent. "}, "run_times": ["melt and quench of 2 cells with the learned potential PET-MAD, 64 runs (174 atoms): 2,247 to 5,195 s each on 4 vCPUs (AMD EPYC, Intel Xeon).", "r²SCAN relaxation in our DFT code, 128 runs (174 atoms): 154 to 872 s each on 16 vCPUs (AMD EPYC, Intel Xeon).", "HSE06 single point in our DFT code, 4 runs (174 atoms): 819 to 1,365 s each on 16 vCPUs (AMD EPYC, Intel Xeon)."]}